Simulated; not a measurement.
{"formula": "Ag2SeCl", "space_group": "P2_1/c", "property": "band gap", "method": {"name": "HSE06, without phonons or spin–orbit coupling, but for the values that name the coupling", "program": "dft", "known_error": "In our tests on 80 compounds of Cu or Ag, HSE06 missed the measured gap by 0.35 eV on average, and was usually too narrow."}, "notes": ["HSE06's band edges were sought on its k-mesh, at points where the ground state's bands lie at or near their edges, and where its own levels pointed to a narrower gap. So a place that symmetry doesn't fix is usually taken from those bands, and is only rough.", "Coordinates of k are in the reciprocal axes of the conventional cell."], "values": {"band_gap_eV": 1.38, "gap_type": "indirect", "valence_top_at": "Γ", "conduction_bottom_at": "near k = (0, 0.28, 0)", "least_direct_gap_eV": 1.54, "least_direct_gap_at": "near k = (0, 0.19, 0)", "band_gap_with_spin_orbit_eV": 1.38}, "structure": {"cell": {"a": 7.358, "b": 6.768, "c": 7.243, "beta": 97.22}, "sites": [["Ag", "4e", 0.1405, 0.2014, 0.0702], ["Ag", "4e", 0.3467, 0.5851, 0.0985], ["Se", "4e", 0.4139, 0.1219, 0.9013], ["Cl", "4e", 0.1191, 0.6339, 0.7977]], "relaxed_in": "r²SCAN", "starting_structure": "a calculated one from the Alexandria database"}, "ground_state": {"method": "r²SCAN", "program": "dft", "energy_above_hull_meV_per_atom": 14, "band_gap_eV": 0.79, "magnetic_order": "none"}, "notes_on_the_results": {"notes": ["At their nearest, the two edges' k-points lie 0.26 Å⁻¹ apart.", "Spin–orbit coupling doesn't change the gap in r²SCAN on this structure, and so is taken not to change HSE06's."]}, "run_times": {"this_property": ["HSE06 single point with band energies (16 atoms, 54 k-points, bands at 11 k-points): 56 s on 32 vCPUs (Intel Xeon).", "r²SCAN+SOC single point with band energies (16 atoms, 48 k-points, with a search for the band edges over many further k-points): 34 s on 16 vCPUs (Intel Xeon).", "Together these used 39 vCPU-minutes.", "Of these, the runs added for a study of the band edges with spin–orbit coupling (methods run: r²SCAN+SOC) used 9.1 vCPU-minutes.", "A calculation may also rest on runs that weren't added for it."]}}